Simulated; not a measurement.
{"formula": "CaMg2Au4Zn", "space_group": "R-3m", "property": "Bader charges", "method": {"name": "r²SCAN, with Bader's analysis of the density", "program": "our DFT code", "known_error": "In our tests on over 100 crystals, our DFT code's and VASP's mean charges of an element differed by 0.01 e in the median, and by about 0.3 e at most, in perchlorates, where our DFT code's match a calculation with all the electrons."}, "notes": ["Sites are numbered by element in the order of the structure's list, and are given only where an element's atoms differ by 0.05 e or more.", "A Bader charge is not an oxidation state: in a salt it's usually smaller, and in an alloy it also counts how the atoms share the space.", "Our own script averages the atoms' charges, and gives any maximum of the density on a bond between two like atoms of a non-metal or metalloid to those atoms.", "Electrons between the atoms, as in an electride, count as an atom's unless the density has a maximum there.", "The values leave out spin–orbit coupling."], "structure": {"cell": {"a": 4.567, "c": 25.562}, "sites": [["Ca", "3a", 0, 0, 0], ["Mg", "6c", 0, 0, 0.24], ["Au", "6c", 0, 0, 0.1299], ["Au", "6c", 0, 0, 0.3977], ["Zn", "3b", 0, 0, 0.5]], "relaxed_in": "r²SCAN", "starting_structure": "a calculated one from the Alexandria database"}, "values": {"mean_charges_e": {"Ca": 1.44, "Mg": 1.6, "Au": -1.29, "Zn": 0.52}, "charges_of_unlike_sites_e": {"Au1": -1.1, "Au2": -1.48}, "mean_basin_volumes_Å3": {"Ca": 13.8, "Mg": 6.1, "Au": 28.9, "Zn": 12.2}}, "ground_state": {"method": "r²SCAN", "program": "our DFT code", "energy_above_hull_meV_per_atom": 71, "magnetic_order": "none"}, "run_times": {"this_property": ["Our DFT code, r²SCAN single point with Bader charges (8 atoms, 722 k-points): 44 s on 4 vCPUs (Intel Xeon)."]}}